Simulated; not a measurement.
{"formula": "Fe3Sn2", "space_group": "R-3m", "property": "relaxed structure and ground state", "method": {"name": "revPBE", "program": "dft", "in_general": "The crystal is relaxed with density functional theory in a plane-wave PAW code, using revPBE, a GGA functional, with spin. DFT starts from a learned potential's guess (PET-MAD or PET-OMat) where that lies near the starting structure, and from the starting structure too where the guess goes far. A few collinear magnetic orders are tried wherever a moment survives, and the relaxation keeps the starting symmetry unless such an order lowers it. All this is at 0 K, for perfectly ordered crystals, without zero-point energy, spin–orbit coupling, a Hubbard U or long-range dispersion forces."}, "structure": {"cell": {"a": 5.365, "c": 19.979}, "sites": [["Fe", "18h", 0.1592, 0.8408, 0.4473], ["Sn", "6c", 0, 0, 0.105], ["Sn", "6c", 0, 0, 0.3305]], "relaxed_in": "revPBE", "starting_structure": "a calculated one from the Materials Project", "before_relaxation": {"space_group": "R-3m", "cell": {"a": 5.327, "c": 20.003}, "sites": [["Fe", "18h", 0.1595, 0.8405, 0.4469], ["Sn", "6c", 0, 0, 0.1046], ["Sn", "6c", 0, 0, 0.3303]]}}, "values": {"volume_Å3_per_atom": 16.6, "density_g_per_cm3": 8.1, "formation_energy_eV_per_atom": 0.025, "band_gap_eV": 0.0, "magnetic_order": "ferromagnetic", "net_spin_moment_μB_per_formula_unit": 6.27, "largest_atomic_spin_moment_μB": 2.21}, "notes_on_the_results": {"notes": ["Relaxed Fe₃Sn₂: space group R-3m, 10 atoms in the primitive cell, 16.60 Å³ per atom, 8.10 g/cm³", "Neighbours: Fe has 6 Fe (2 at 2.56, 2 at 2.57 and 2 at 2.80 Å) and 5 Sn at 2.69 to 2.80 Å. Sn1 has 9 Fe (6 at 2.69 and 3 at 2.80 Å). Sn2 has 6 Fe (3 at 2.75 and 3 at 2.76 Å) and 3 Sn at 3.10 Å.", "Formation energy: 0.025 eV per atom, from ferromagnetic bcc Fe (space group Im-3m) and grey Sn (space group Fd-3m).", "Magnetism: ferromagnetic, with a net moment of 6.27 μB per formula unit (μ₀M = 0.880 T). The moments within atomic spheres, whose radii are about 0.4 of each atom's shortest bond and so grow with it, are Fe 2.21, Sn1 −0.09, Sn2 −0.07 μB.", "This is the lowest state found from 16 collinear starts. On the structure relaxed from parallel spins, rougher runs with fewer k-points give the states these energies in meV per Fe, by the share of Fe–Fe pairs that are opposed: parallel, 0; none at 2.57 Å, none at 2.80 Å and all at 4.55 Å, +17.9; none at 2.57 Å, 2/3 at 2.80 Å and 1/3 at 4.55 Å, +86; half at 2.57 Å, none at 2.80 Å and none at 4.55 Å, +122. With each relaxed and with the full k-points, the best other state lies 16.7 meV per Fe higher. The list leaves out further states, from +129 up.", "Band gap (revPBE): none, so it is a metal. The density of states at the Fermi level, averaged over about 0.1 eV, is 0.48 per eV per atom. Its spin polarisation is 7%, in favour of the majority spin."]}, "run_times": {"this_calculation": ["revPBE single point, 15 runs: from 7 s (10 atoms, 108 k-points, spin-polarised) to 49 s (10 atoms, 196 k-points, spin-polarised, light settings) on 4 vCPUs, summing to 6.6 min.", "revPBE single point, 6 runs (spin-polarised): from 8 s (20 atoms, 128 k-points, light settings) to 22 s (20 atoms, 392 k-points) on 16 vCPUs, summing to 78 s.", "revPBE relaxation, 3 runs (spin-polarised): from 9 s (20 atoms, 121 k-points, 4 steps) to 32 s (10 atoms, 245 k-points, 6 steps) on 16 vCPUs, summing to 55 s.", "revPBE single point with band energies (10 atoms, 784 k-points, bands at 165 k-points, spin-polarised): 19 s on 16 vCPUs (AMD EPYC).", "Together these used 67 vCPU-minutes."]}}